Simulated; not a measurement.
{"formula": "CrB2", "space_group": "P6/mmm", "property": "the elastic constants, and the bulk, shear and Young's moduli", "method": {"name": "small strains, starting from the crystal as relaxed in revPBE", "program": "our DFT code", "run_in": "revPBE", "as_run": ["Our DFT code strained the relaxed crystal, in revPBE."], "in_general": "The cell is strained slightly along each independent direction, its atoms are relaxed, and the elastic constants are read from the stresses, in the ground state's own method and magnetic order. The moduli are Hill's means for a dense polycrystal at 0 K. They say how a perfect crystal gives at first, and nothing of when it yields or breaks. Our DFT code, VASP or ABINIT gives the forces and stresses, and our own scripts fit the constants to them. Outside our DFT code they also relax the atoms, and they correct VASP's stress for its cutoff."}, "notes": ["Our DFT code strained the relaxed crystal, in revPBE."], "values": {"bulk_modulus_in_GPa": 239, "shear_modulus_in_GPa": 182, "Young's_modulus_in_GPa": 435}, "structure": {"cell": {"a": 2.971, "c": 3.073}, "sites": [["Cr", "1a", 0, 0, 0], ["B", "2d", "1/3", "2/3", 0.5]], "relaxed_in": "revPBE", "starting_structure": "a measured one from the Crystallography Open Database"}, "notes_on_the_results": {"notes": ["Elastic constants in GPa (atoms relaxed under strains of about 2%, x along a and y in the plane of a and b, averaged over magnetic domains): C₁₁ = 579, C₁₂ = 125, C₁₃ = 94.8, C₃₃ = 403, C₄₄ = 144.", "A polycrystal, by Hill's mean: bulk modulus 239 GPa, shear modulus 182 GPa, Young's modulus 435 GPa, Poisson's ratio 0.20."]}, "run_times": {"this_calculation": ["Our DFT code, revPBE relaxation in a fixed cell for the elastic constants, 7 runs (6 atoms, 6,578 k-points, spin-polarised): from 40 s (3 steps) to 1.9 min (4 steps) on 16 vCPUs, summing to 8.2 min."]}}